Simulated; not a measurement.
{"material": "amorphous In₂O₃", "defect": "P in place of In", "method": "These results are calculated by density functional theory, in the hybrid HSE06 unless a key names another functional. The film is modelled by 6 periodic cells, with no surface, which were chosen from 8 for a low energy and a wide gap. First the learned potential PET-MAD-S 1.6 quenched them from the melt at about 60 K/ps, with springs to keep hot anions from pairing. r²SCAN then aged each by keeping whichever of over 100 local disturbances lowered it, and r²SCAN+rVV10 relaxed it to zero stress. Plain r²SCAN then relaxed its atoms once more. Each site is a random In atom of a cell. The film only relaxes about the defect, and isn't melted or annealed with it, so an impurity that was there during growth may be bonded otherwise. Our plane-wave PAW DFT code relaxed each charge at fixed volume and spin, first in r²SCAN (500 eV) from distorted starts and from the neighbouring charges' structures, and then in HSE06 (450 eV) from the best of those, at the k-point (¼, ¼, ¼), with Γ too for the band edges. Spin–orbit coupling and zero-point motion are left out. Charged cells have Kumagai and Oba's correction, and vertical levels that of Gake et al., both in our own code, with the film's dielectric constants from perturbation theory in r²SCAN, at Γ in one to three of its cells. A carrier that is trapped away from the defect gets a point charge of its own, even in a neutral cell. Where such a neutral has one pair and no spin, the defect's point charge is shifted by the dipole of the ions' moves. With a distant carrier the correction is rough, and can be off by more than the error stated below.", "known_error": "In our tests, mostly on vacancies, H and main-group guests in oxides and nitrides, a site's thermodynamic level in HSE06 moved by 0.05 eV in VASP at the same structures (root mean square), by 0.2 in a cell four times as large, and by 0.2 with 60% more starts, which moved a mean of six sites by 0.1. Most hardly moved, and a few by 1 eV or more. Those starts moved HSE06's vertical levels by 0.4 eV, and formation energies in both HSE06 and r²SCAN by 0.2, apart from two sites in Si₃N₄. Where we compared them, HSE06's gaps of such cells lay from about 1.5 eV under measured ones (SiO₂ and AlN) to about 1 over (Nb₂O₅), so whether a level near an edge is in a real film's gap isn't settled.", "check_against_measurements": "In HSE06, eleven vertical levels in amorphous oxides were 0.9 eV from measured absorption, photoemission and detrapping energies (root mean square), which misses our bar of 0.6, though an absorption also has the attraction that these leave out. The error in a change was 1.2 eV, against 2.1 for predicting none. HSE06's thermodynamic levels in two silicate glasses failed against redox potentials in melts: under 80% of pairs were in order, and changes were worse than predicting none. A melt compensates each charge and these cells don't, and the errors follow the defect's charge, by about 1 eV for each unit.", "definitions": "A level is the Fermi level at which two relaxed charges are equal in energy, whatever barrier lies between them. A vertical level keeps the atoms of its first charge, and has no attraction between electron and hole. Each method's edges are its own highest filled and lowest empty levels of the same cell with nothing added. They can be tail states, and they and the film's own traps can lie on the miscoordinated atoms that a fast quench leaves. U is the level at which a charge gains an electron less that at which it loses one. It is given only at sites where every carrier is on or beside the defect, and the spin on the P changes in both steps with no bond between anions made or broken, so its mean needn't be the difference of the mean levels. A carrier counts as spread if under about half of it lies in a sphere of 15 atoms' volume. So small a cell can't hold a shallow, hydrogen-like state. A state with no unpaired electron is spin-restricted. Each method has its own state of each charge, which is the lowest that it found before any correction, except that one with a spread carrier has to be 0.7 eV lower to count, and one with a carrier trapped elsewhere 0.5 eV. Charges that weren't tried can be lower, as the film itself can trap further carriers. A bond is any contact within 0.45 Å of the covalent radii's sum that no third atom bridges at over 80°. But two cations, or two anions, that have two N or O neighbours in common count as bonded only if they share a filled orbital near the gap. Formation energies have the Fermi level at the method's own valence edge, and exchange atoms with black P and tetragonal In. They leave out what the glass itself gained, where undoing the defect shows a gain. If the P held all the change, its formal valence would be the charge plus 3. An atom's spin or share is that in its Voronoi cell. Where a state lists contacts between the film's cations, two that have an N or O neighbour in common appear only if they share a filled orbital near the gap. A real bond can be missing from that list.", "charges_tried": ["+2", "+1", "0", "−1"], "site": "6 of 6", "place_angstrom": [3.01, 10.61, 6.04], "bonds_of_the_In_that_was_there_in_r2scan": "O at 2.12, O at 2.21, O at 2.23, O at 2.24, O at 2.27 Å", "the_host_cells_atoms_by_number_of_bonds_in_r2scan": {"In": {"4": 2, "5": 14, "6": 26}, "O": {"3": 18, "4": 45}}, "structure_before_relaxing_made_from_the_r2scan_host": {"lattice_angstrom": [[11.259, -0.035, -0.654], [-0.027, 11.028, 0.091], [-0.638, 0.089, 11.024]], "positions_angstrom": {"In1": [0.72, 10.88, 9.2], "In2": [7.15, 8.45, 10.65], "In3": [4.49, 6.58, 10.65], "In4": [0.12, 1.04, 3.7], "In5": [6.17, 4.48, 4.5], "In6": [6.63, -0.08, 4.91], "In7": [7.61, 6.42, 7.94], "In8": [10.41, 7.83, 2.29], "In9": [1.18, 4.99, 9.66], "In10": [8.27, 10.17, 2.39], "In11": [10.81, 8.02, 9.07], "In12": [3.63, 9.6, 10.62], "In13": [7.71, 7.74, 4.87], "In14": [8.23, 2.53, 2.06], "In15": [1.79, 7.67, 4.61], "In16": [1.99, 6.27, 1.59], "In17": [2.97, 4.67, 5.1], "In18": [6.49, 0.82, 10.46], "In19": [0.87, 2.53, 6.79], "In20": [9.32, 2.75, 8.66], "In21": [5.06, 8.12, 2.64], "In22": [4.71, 7.29, 5.83], "In23": [-0.7, 5.95, 6.53], "In24": [1.87, 10.05, 2.02], "In25": [1.62, 2.41, 0.79], "In26": [4.08, 4.63, 8.11], "In27": [4.63, 3.55, 1.15], "In28": [5.5, 9.62, 8.06], "In29": [9.04, 2.07, 5.19], "In30": [2.17, 7.76, 7.84], "In31": [10.31, 10.77, -0.1], "In32": [6.56, 4.09, 10.12], "In33": [7.63, 5.96, 1.83], "In34": [10.71, 9.65, 5.24], "In35": [3.25, 1.99, 3.69], "In36": [8.71, 10.1, 7.73], "In37": [10.16, 5.12, -0.29], "In38": [6.27, 1.98, 7.12], "In39": [0.11, 4.35, 3.65], "In40": [3.28, 1.84, 8.97], "In41": [5.28, 0.47, 1.94], "O42": [10.8, 5.76, 1.65], "O43": [1.98, 3.65, 8.28], "O44": [2.46, 2.71, 5.44], "O45": [6.4, 7.57, 1.16], "O46": [0.03, 9.66, 11.04], "O47": [4.36, 3.42, 9.99], "O48": [8.71, 8.06, 8.79], "O49": [2.01, 0.73, 7.52], "O50": [0.33, 6.61, 8.25], "O51": [1.97, 5.71, 3.6], "O52": [1.72, 1.25, 10.27], "O53": [8.78, 3.69, 0.42], "O54": [10.75, 9.52, 7.48], "O55": [9.86, 0.67, 8.89], "O56": [3.73, 7.26, 1.06], "O57": [8.85, 0.79, 0.81], "O58": [7.88, 0.71, 6.55], "O59": [6.47, 7.98, 6.83], "O60": [3.58, 1.78, 1.6], "O61": [7.17, 2.28, 9.05], "O62": [5.83, 5.66, 8.89], "O63": [2.01, 9.12, 9.42], "O64": [6.0, 6.63, 4.13], "O65": [10.35, 10.03, 3.13], "O66": [0.6, 0.63, 1.64], "O67": [1.29, 2.82, 2.88], "O68": [7.2, 10.22, 9.25], "O69": [0.07, 6.41, 10.91], "O70": [4.99, 0.82, 3.92], "O71": [8.54, 7.45, 2.99], "O72": [7.96, 0.91, 3.56], "O73": [4.39, 3.87, 3.46], "O74": [1.46, 9.16, 6.14], "O75": [-1.11, 3.02, 7.43], "O76": [10.92, 0.86, 5.14], "O77": [4.58, 0.19, 9.49], "O78": [11.7, 4.45, 5.03], "O79": [3.84, 8.84, 7.1], "O80": [8.66, 9.43, 5.66], "O81": [3.89, 9.91, 1.58], "O82": [-0.4, 3.61, 10.58], "O83": [6.63, 9.36, 3.66], "O84": [3.76, 8.4, 4.26], "O85": [5.19, 0.07, 6.49], "O86": [10.0, 2.68, 3.29], "O87": [10.95, 7.44, 4.43], "O88": [6.58, 10.27, 0.96], "O89": [7.65, 4.31, 3.07], "O90": [8.5, 6.41, -0.04], "O91": [9.36, 9.09, 0.81], "O92": [2.63, 6.5, 6.2], "O93": [7.21, 3.11, 5.65], "O94": [1.22, 8.18, 2.58], "O95": [2.67, 4.4, 0.62], "O96": [8.54, 6.17, 6.06], "O97": [4.43, 2.69, 7.41], "O98": [2.13, 0.1, 3.97], "O99": [5.13, 8.39, 9.74], "O100": [6.36, 2.08, 1.05], "O101": [3.0, 6.17, 9.16], "O102": [8.54, 4.75, 8.85], "O103": [4.83, 5.14, 6.11], "O104": [6.05, 4.98, 0.72], "P105": [3.01, 10.61, 6.04]}}, "gap_in_hse06_ev": 1.91, "gap_in_r2scan_ev": 0.88, "levels": [{"charges": "+2/+1", "above_valence_edge_in_hse06_ev": null, "below_conduction_edge_in_hse06_ev": null, "notes_on_hse06": ["Here there is no value, as a carrier is spread over the cell at charge +1."]}, {"charges": "+1/0", "above_valence_edge_in_hse06_ev": null, "below_conduction_edge_in_hse06_ev": null, "notes_on_hse06": ["Here there is no value, as a carrier is spread over the cell at charge +1."]}, {"charges": "0/−1", "above_valence_edge_in_hse06_ev": null, "below_conduction_edge_in_hse06_ev": null, "notes_on_hse06": ["Here there is no value, as a carrier is spread over the cell at charge −1."]}, {"charges": "+2/0", "above_valence_edge_in_hse06_ev": 2.64, "below_conduction_edge_in_hse06_ev": -0.72, "above_valence_edge_in_r2scan_ev": 1.77, "notes_on_hse06": ["Here it lies above the conduction edge, so charge 0 is at best metastable.", "Here a carrier lies mainly on the film's atoms beyond the defect's first neighbours at charge 0, in a trap that the film has anyway or that the defect made."]}], "states_in_hse06": [{"charge": "+2", "unpaired_electrons": 0, "lowest_of_the_charges_tried_at_fermi_levels": "throughout the gap", "formation_energy_in_r2scan_ev": -4.03, "correction_included_in_hse06_ev": 0.18, "bonds_of_the_added_P": "O at 1.52, O at 1.53, O at 1.56, O at 1.57 Å", "unpaired_electrons_tried_in_either_method": [0], "starts": {"HSE06": 1, "r²SCAN": 7}, "largest_force_ev_per_angstrom": 0.028, "relaxed_positions_of_atoms_that_moved_over_0.15_angstrom": {"In7": [7.47, 6.36, 7.87], "In8": [10.28, 7.56, 1.89], "In10": [8.38, 10.32, 2.46], "In11": [10.48, 7.86, 8.96], "In12": [3.85, 9.75, 10.6], "In19": [0.87, 2.78, 6.7], "In20": [9.43, 2.79, 8.47], "In22": [4.67, 7.31, 5.6], "In23": [-0.79, 5.82, 6.56], "In24": [1.76, 9.74, 1.49], "In25": [1.66, 2.22, 0.81], "In28": [5.31, 9.65, 7.91], "In29": [9.1, 2.33, 5.18], "In30": [2.05, 7.64, 8.0], "In34": [10.55, 9.52, 5.3], "In35": [3.34, 1.97, 3.9], "In36": [8.61, 10.43, 7.7], "In38": [6.52, 2.06, 7.24], "In39": [0.24, 4.25, 3.61], "O42": [11.1, 5.56, 1.53], "O44": [2.6, 2.88, 5.57], "O45": [6.49, 7.55, 1.03], "O46": [-0.12, 9.5, 10.86], "O48": [8.43, 7.97, 8.78], "O49": [2.03, 0.56, 7.36], "O52": [1.91, 1.05, 10.26], "O53": [8.61, 3.98, 0.6], "O54": [10.58, 9.54, 7.48], "O55": [10.21, 0.84, 9.02], "O57": [8.85, 0.88, 0.94], "O58": [8.61, 1.41, 7.01], "O59": [6.15, 8.01, 6.8], "O60": [3.56, 1.76, 1.76], "O61": [7.23, 2.32, 9.22], "O63": [2.27, 9.23, 9.27], "O65": [10.36, 10.18, 3.34], "O66": [0.66, 0.43, 1.66], "O67": [1.34, 2.6, 3.0], "O68": [7.7, 10.38, 9.61], "O71": [8.72, 7.12, 3.09], "O74": [1.46, 9.4, 6.31], "O75": [-1.02, 3.66, 7.32], "O76": [10.97, 1.17, 5.22], "O77": [4.74, 0.19, 9.28], "O78": [11.9, 4.65, 4.92], "O79": [3.81, 10.08, 6.5], "O80": [8.46, 9.56, 5.67], "O83": [6.72, 9.34, 3.49], "O84": [3.69, 8.29, 4.06], "O85": [6.5, -0.03, 6.87], "O87": [11.02, 7.52, 4.68], "O88": [6.37, 10.29, 0.85], "O90": [9.0, 6.68, 0.29], "O91": [9.34, 9.23, 0.95], "O92": [2.7, 6.84, 6.24], "O94": [1.05, 8.12, 2.52], "O97": [4.6, 2.61, 7.45], "O98": [2.22, 0.23, 4.8], "O99": [5.2, 8.44, 9.61], "P105": [2.41, 10.64, 6.28]}}, {"charge": "+1", "unpaired_electrons": 1, "carriers": "some spread over the cell", "bonds_of_the_added_P": "O at 1.52, O at 1.54, O at 1.56, O at 1.57 Å", "atoms_with_most_spin": [{"atom": "In24", "spin": 0.03, "from_the_added_atom_angstrom": 4.9, "bonds": "O at 2.04, O at 2.05, O at 2.08, O at 2.11 Å"}], "unpaired_electrons_tried_in_either_method": [1], "starts": {"HSE06": 2, "r²SCAN": 15}, "largest_force_ev_per_angstrom": 0.024, "relaxed_positions_of_atoms_that_moved_over_0.15_angstrom": {"In7": [7.46, 6.36, 7.87], "In8": [10.28, 7.56, 1.88], "In10": [8.36, 10.32, 2.44], "In11": [10.48, 7.86, 8.95], "In12": [3.84, 9.74, 10.6], "In19": [0.87, 2.76, 6.7], "In20": [9.43, 2.78, 8.47], "In22": [4.67, 7.3, 5.6], "In23": [-0.79, 5.81, 6.56], "In24": [1.77, 9.74, 1.49], "In25": [1.66, 2.22, 0.81], "In28": [5.29, 9.65, 7.91], "In29": [9.1, 2.32, 5.18], "In30": [2.05, 7.63, 8.0], "In34": [10.55, 9.52, 5.3], "In35": [3.34, 1.97, 3.9], "In36": [8.6, 10.41, 7.69], "In38": [6.52, 2.06, 7.24], "In39": [0.24, 4.25, 3.61], "O42": [11.09, 5.56, 1.53], "O44": [2.6, 2.87, 5.57], "O45": [6.49, 7.55, 1.04], "O46": [-0.12, 9.5, 10.85], "O48": [8.43, 7.98, 8.77], "O49": [2.02, 0.56, 7.35], "O52": [1.91, 1.04, 10.26], "O53": [8.61, 3.98, 0.6], "O54": [10.58, 9.54, 7.47], "O55": [10.22, 0.84, 9.02], "O57": [8.87, 0.89, 0.93], "O58": [8.61, 1.4, 7.01], "O59": [6.15, 8.0, 6.8], "O60": [3.57, 1.76, 1.75], "O61": [7.23, 2.32, 9.22], "O63": [2.28, 9.24, 9.26], "O65": [10.34, 10.17, 3.33], "O66": [0.67, 0.43, 1.66], "O67": [1.34, 2.6, 2.99], "O68": [7.71, 10.39, 9.61], "O71": [8.73, 7.11, 3.09], "O74": [1.46, 9.4, 6.3], "O75": [-1.02, 3.65, 7.31], "O76": [10.96, 1.16, 5.21], "O77": [4.74, 0.19, 9.29], "O78": [11.91, 4.64, 4.92], "O79": [3.81, 10.11, 6.48], "O80": [8.46, 9.56, 5.67], "O83": [6.71, 9.33, 3.5], "O84": [3.68, 8.29, 4.06], "O85": [6.5, -0.03, 6.87], "O87": [11.02, 7.52, 4.68], "O88": [6.41, 10.3, 0.88], "O90": [9.0, 6.68, 0.28], "O91": [9.35, 9.23, 0.95], "O92": [2.7, 6.83, 6.24], "O94": [1.05, 8.12, 2.52], "O97": [4.6, 2.6, 7.46], "O98": [2.22, 0.23, 4.78], "O99": [5.2, 8.45, 9.62], "P105": [2.4, 10.64, 6.26]}}, {"charge": "0", "unpaired_electrons": 0, "carriers": "some trapped elsewhere in the film", "formation_energy_in_r2scan_ev": -0.5, "correction_included_in_hse06_ev": 0.22, "bonds_of_the_added_P": "O at 1.49, O at 1.55, O at 1.56, O at 1.59 Å", "shortest_new_or_shortened_unbridged_contacts_between_the_films_cations": ["In28–In30 at 3.01 Å"], "trapped_pairs": [{"what": "a pair of electrons", "mainly_on": [{"atom": "In28", "share": 0.2, "from_the_added_atom_angstrom": 3.4, "bonds": "O at 2.10, O at 2.22, O at 2.22, O at 2.40, O at 2.53, In at 3.01 Å"}, {"atom": "In30", "share": 0.12, "from_the_added_atom_angstrom": 3.6, "bonds": "O at 2.13, O at 2.13, O at 2.15, O at 2.20, In at 3.01 Å"}]}], "other_minima": [{"uncorrected_energy_over_this_in_hse06_ev": -0.1, "unpaired_electrons": 0, "carriers": "some spread over the cell"}, {"uncorrected_energy_over_this_in_hse06_ev": 0.88, "unpaired_electrons": 2, "carriers": "some away from the defect"}], "unpaired_electrons_tried_in_either_method": [0, 2], "starts": {"HSE06": 3, "r²SCAN": 31}, "largest_force_ev_per_angstrom": 0.014, "relaxed_positions_of_atoms_that_moved_over_0.15_angstrom": {"In11": [10.66, 7.94, 8.88], "In12": [3.91, 9.72, 10.61], "In15": [1.87, 7.83, 4.54], "In17": [2.87, 4.81, 5.07], "In19": [0.83, 2.73, 6.71], "In20": [9.41, 2.72, 8.52], "In23": [-0.59, 6.07, 6.49], "In24": [1.82, 9.81, 1.41], "In28": [4.93, 9.4, 7.72], "In30": [2.42, 7.75, 8.01], "In34": [10.58, 9.78, 5.31], "In36": [8.42, 10.13, 7.68], "In38": [6.47, 1.86, 7.29], "O42": [10.94, 5.78, 1.58], "O44": [2.51, 2.88, 5.51], "O46": [-0.15, 9.54, 10.88], "O48": [8.58, 8.03, 8.7], "O49": [1.81, 0.71, 7.3], "O50": [0.47, 6.74, 8.17], "O52": [1.9, 1.13, 10.26], "O53": [8.74, 3.85, 0.61], "O54": [10.59, 9.64, 7.47], "O55": [10.32, 0.98, 9.24], "O57": [8.87, 0.83, 1.0], "O58": [8.54, 1.2, 7.09], "O59": [6.42, 7.81, 6.73], "O61": [7.21, 2.31, 9.24], "O63": [2.19, 9.3, 9.44], "O66": [0.67, 0.44, 1.67], "O68": [7.77, 10.37, 9.69], "O71": [8.71, 7.11, 3.15], "O74": [1.56, 9.52, 6.24], "O75": [-1.02, 3.41, 7.34], "O77": [4.74, 0.21, 9.35], "O78": [11.79, 4.63, 4.88], "O79": [3.8, 10.73, 6.35], "O80": [8.5, 9.53, 5.63], "O85": [6.39, -0.28, 6.92], "O87": [11.1, 7.7, 4.52], "O91": [9.34, 9.08, 0.99], "O92": [2.63, 6.69, 6.16], "O96": [8.68, 6.27, 6.11], "O97": [4.59, 2.55, 7.46], "O98": [2.01, 0.38, 4.66], "O99": [5.3, 8.43, 9.69], "P105": [2.32, 10.88, 6.17]}}, {"charge": "−1", "unpaired_electrons": 1, "carriers": "some spread over the cell", "bonds_of_the_added_P": "O at 1.49, O at 1.55, O at 1.56, O at 1.59 Å", "shortest_new_or_shortened_unbridged_contacts_between_the_films_cations": ["In28–In30 at 2.98 Å"], "atoms_with_most_spin": [{"atom": "In28", "spin": 0.04, "from_the_added_atom_angstrom": 3.4, "bonds": "O at 2.10, O at 2.22, O at 2.24, O at 2.39, In at 2.98 Å"}], "unpaired_electrons_tried_in_either_method": [1], "starts": {"HSE06": 1, "r²SCAN": 29}, "largest_force_ev_per_angstrom": 0.034, "relaxed_positions_of_atoms_that_moved_over_0.15_angstrom": {"In11": [10.66, 7.94, 8.88], "In12": [3.9, 9.72, 10.6], "In15": [1.86, 7.82, 4.54], "In17": [2.87, 4.79, 5.07], "In19": [0.83, 2.73, 6.7], "In20": [9.4, 2.72, 8.51], "In23": [-0.59, 6.05, 6.5], "In24": [1.82, 9.81, 1.42], "In28": [4.92, 9.37, 7.71], "In30": [2.44, 7.74, 8.0], "In34": [10.57, 9.77, 5.31], "In36": [8.42, 10.12, 7.68], "In38": [6.47, 1.85, 7.29], "O42": [10.93, 5.78, 1.58], "O44": [2.52, 2.87, 5.52], "O46": [-0.15, 9.54, 10.87], "O48": [8.57, 8.04, 8.69], "O49": [1.8, 0.7, 7.29], "O50": [0.48, 6.73, 8.17], "O52": [1.9, 1.12, 10.26], "O53": [8.73, 3.85, 0.61], "O54": [10.59, 9.64, 7.46], "O55": [10.32, 0.98, 9.22], "O57": [8.87, 0.84, 1.0], "O58": [8.53, 1.19, 7.09], "O59": [6.43, 7.79, 6.71], "O61": [7.21, 2.31, 9.24], "O63": [2.18, 9.29, 9.44], "O66": [0.66, 0.45, 1.67], "O68": [7.77, 10.37, 9.69], "O71": [8.7, 7.11, 3.14], "O74": [1.57, 9.51, 6.24], "O75": [-1.02, 3.41, 7.34], "O77": [4.74, 0.22, 9.36], "O78": [11.79, 4.61, 4.88], "O79": [3.8, 10.75, 6.35], "O80": [8.5, 9.53, 5.62], "O85": [6.39, -0.3, 6.93], "O87": [11.09, 7.7, 4.52], "O91": [9.35, 9.08, 0.98], "O92": [2.62, 6.67, 6.16], "O96": [8.68, 6.25, 6.1], "O97": [4.59, 2.55, 7.46], "O98": [2.01, 0.37, 4.66], "O99": [5.3, 8.44, 9.69], "P105": [2.32, 10.87, 6.17]}}]}